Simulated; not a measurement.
{"step": "Ru(dmbd)(CO)3* → Ru(CO)3* + dmbd*", "covered_by": "dmbd*, 1 in the cell, or 0.6 a nm²", "abbreviations": {"dmbd": "2,3-dimethylbutadiene, C6H10"}, "face": "Ru(0001)", "about": "Part of a network of reactions for the thermal atomic layer deposition of Ru on itself. The slab was cut from the crystal at rev-vdW-DF2's lattice (a = 2.711, c = 4.276 Å), and is 6.4 Å thick, with its lowest 50% of atoms held. In rev-vdW-DF2's tests of this slab with Cl, CO and an adatom, a finer k-mesh than the energies' moved an energy of adsorption by up to 0.01 eV (0.5%), a wider cell (where the site was the same) by 0.01 eV (0.6%), and more held layers by 0.07 eV (3.3%), where the percentages are of those energies' mean size.", "method": "Plane-wave PAW DFT in our DFT code. rev-vdW-DF2 made the structures and vibrations, from starts that learned potentials proposed, and r²SCAN+rVV10, optB88-vdW and RPBE are single points on those structures. optB88-vdW is close kin to rev-vdW-DF2, so their agreement shows little. RPBE has no dispersion, so it binds large fragments too weakly, to the slab and to each other. A star marks what is adsorbed. Energies are electronic, with no zero-point energy unless they say so. PET-MAD ran with D3 dispersion. The slab is Ru100, with its lowest 50 atoms held, in a cell of 1.59 nm² by 25 Å, with a dipole correction. Its k-mesh is 2×2 shifted for structures and 3×3 shifted for energies, which are extrapolated from a Gaussian smearing of 0.2 eV. Each energy had a search for lower electronic states. rev-vdW-DF2's also tested for a magnet, and the other methods have spin only where it found one. In a bond or a structure the slab's atoms are marked (s) and the layer's (l), and z is from the slab's highest atom under the layer alone. Atoms count as bonded within 1.22 times the sum of their covalent radii plus 0.1 Å, and hollows of different stacking aren't told apart. Wavenumbers are with the slab held still, so by the reduced mass the stretch of a bond to one of its atoms is too low, by up to about half where that atom is much the lighter. The layer is held still too, so the stretch of a heavy atom's bond to one of its light atoms can be several times too low. The layer's copies are spectators, and whatever the equation names is added to them. Every structure has that same count, which stay whole on the slab but are arranged anew, and its energy is taken against the layer alone, as its own search arranged it, which needn't be the lowest way. What is added can squeeze the spectators into the rest of a small cell, which can cost more than on a wide face at this coverage. Only a metal atom that is added, bare or in a complex, may bond to spectators, and not if one of its ligands is their like. Any other bond to one counts as another species, and so as another step. Whether such a layer would form, or last at a process's temperature, isn't tested here. Each reactant and product is at its lowest found, in a cell of its own with the whole layer. But Ru(dmbd)(CO)3* was sought by landing the free molecule, so a lower form may lie behind a barrier. A path may pass through such a form, and the values still count from the given one.", "the_layer_alone_in_rev-vdW-DF2": {"copies_by_their_bonds": {"C to 1 Ru (×3); C to 3 Ru": 1}}, "search": "The learned potential PET-MAD began 32 scans, tried tops in 48 further arrangements of the spectators, and refined the lowest. DFT tried 2 of its lowest paths, and a lower one may exist. Moves between sites, of the spectators too, are taken to be faster than the step.", "known_errors": ["Against 15 barriers of small molecules on Ru, Rh, Ir and NiAl, derived from measurements (three are those of functionals that match molecular beams, one of them RPBE), the mean absolute error was 0.41 eV (46% of the mean size) in rev-vdW-DF2, 0.50 (55%) in r²SCAN+rVV10, 0.35 (39%) in optB88-vdW and 0.16 (18%) in RPBE. On average rev-vdW-DF2 put the 7 from the gas 0.56 eV (77%) too low, the 5 splittings on the surface 0.29 eV (31%) too low and the 3 recombinations 0.28 eV (22%) too high. In rev-vdW-DF2, 29 differences between them of over 0.2 eV (0.87 on average) were 58% off, and 86% had the right sign. So rev-vdW-DF2 missed our pass mark (0.2 eV and 25%, with differences under 50% off and 85% right in sign). RPBE met it. Trends between faces are barely tested. No measured case had a halogen, a precursor or a large ligand, or was on Mo or a silicide.", "In all 26 whole reactions that were checked against tabulated enthalpies (of metal halides, carbonyls and RuO₄), all four methods put the way from the gaseous precursor to the film too far uphill, by a mean 1.6 to 1.9 eV a molecule (47% to 57% of the mean size). Their spread doesn't show this error, and how it's shared among the steps is unknown.", "That check is of clean faces. Among spectators only two values were checked, water's binding among O on Ru and CO's barrier to burning among O on Rh (with 0.44 of a layer, against the measured 0.5), and the mean absolute error was 0.18 eV (20% of the mean size) in rev-vdW-DF2, 0.33 (37%) in r²SCAN+rVV10, 0.18 (21%) in optB88-vdW and 0.27 (30%) in RPBE. These are too few for a pass.", "A lower arrangement may exist. A fragment that is no step's reactant has seldom had such a start.", "It found one for 1 of the 2 that had none.", "In 14 random cases with no spin in the narrower cells, VASP's r²SCAN+rVV10 gave the saddles' heights over their two ends within 0.008 eV of this program's on average (1.0% of their mean size), and 0.04 eV at worst."], "outcome": "The top is a saddle that was converged on DFT's forces, with a negative curvature along its mode. DFT relaxations from its two sides gave the structures before and after it. Those could stop at 0.05 eV/Å, so either may be a shelf and no true minimum. It's the highest point of a path of several stages, not all of which DFT followed. The reactants are still whole on both sides of this saddle, so it only changes how they're bound. A further search went on from there towards the products, and its top lies 0.68 eV lower in rev-vdW-DF2, though that is no converged saddle.", "top_above_the_reactants_eV": {"covered": {"rev-vdW-DF2": 1.37, "r²SCAN+rVV10": 1.47, "optB88-vdW": 1.35, "RPBE": 1.21, "range": "0.26 eV, 19% of their mean size (0.12 eV without RPBE)"}}, "top_above_the_free_molecule_eV": {"covered": {"rev-vdW-DF2": -2.37, "r²SCAN+rVV10": -2.85, "optB88-vdW": -2.35, "RPBE": 0.4, "range": "3.25 eV, 163% of their mean size (0.50 eV without RPBE)", "signs": "differ, but only by RPBE's"}}, "entrance": "PET-MAD pressed the molecule through the layer onto the slab and lifted it off in several ways, and DFT relaxed only the highest point of the lowest one or two, with the height of its centre held and springs that keep its bonds from stretching far, which can raise it. A point whose layer then moved by over 0.8 Å is passed over, so the easiest way in may be lower. It lay 4.8 Å from the slab, and at -0.26 eV against the free molecule in rev-vdW-DF2. So no clear barrier over the gas was seen, but the potential may hide one further in. The layer moved by up to 0.4 Å in that relaxation, so a point further in may lie higher.", "rates": {"about": "By transition-state theory, at kT/h over the highest in free energy of the top and the two sides, with no tunnelling, diffusion or count of equivalent paths. Where two fragments meet, a constant is per site, and is to be multiplied by both coverages. The adsorbate's atoms vibrate harmonically on a rigid slab, with imaginary modes and those under 50 cm⁻¹ raised to that, which understates the entropy of what is loosely bound. They leave out the layer's own vibrations and the entropy of its arrangements. The products apart have no energy here, so no rise to them is counted.", "°C": [200, 300, 400], "forward": {"rev-vdW-DF2_zero_point_change_to_the_top_eV": -0.06, "rev-vdW-DF2_prefactor_over_the_top_at_300_°C_per_s": "1.0e+13", "log10_rate_constant_per_s": {"rev-vdW-DF2": [-1.0, 1.5, 3.3], "r²SCAN+rVV10": [-2.1, 0.6, 2.5], "optB88-vdW": [-0.8, 1.6, 3.4], "RPBE": [0.7, 2.9, 4.4], "range": [2.8, 2.3, 1.9], "range_without_RPBE": [1.3, 1.0, 0.9]}}, "from_the_gas": {"about": "Of an ideal gas that is trapped at every collision, and then either leaves or takes this step, on 15 sites a nm². It assumes a free way to where the path begins, which may be a ready hole in the layer, so the real chance may be orders of magnitude lower.", "collisions_per_site_and_s_at_10_Pa": [4900.0, 4500.0, 4100.0], "log10_chance_per_collision_if_the_way_in_is_free": {"rev-vdW-DF2": [0.0, 0.0, 0.0], "r²SCAN+rVV10": [0.0, 0.0, 0.0], "optB88-vdW": [0.0, 0.0, 0.0], "RPBE": [-10.4, -9.8, -9.2], "range": [10.4, 9.8, 9.2], "range_without_RPBE": [0.0, 0.0, 0.0]}}}, "in_rev-vdW-DF2": {"apart": {"Ru(dmbd)(CO)3*": "Ru to 3 Ru; C to 1 Ru (×3); C to 3 Ru"}, "along_the_path": {"before": {"eV_against_the_top_on_the_structures_mesh": -1.2, "parting_Ru1–C2_Å": 2.19, "bonded": "Ru to 3 Ru; C to 3 Ru (×3); O to 1 Ru (×3)"}, "top": {"eV_against_the_top_on_the_structures_mesh": 0.0, "parting_Ru1–C2_Å": 2.16, "bonded": "Ru to 3 Ru; C to 3 Ru (×3); O to 1 Ru (×3)"}, "after": {"eV_against_the_top_on_the_structures_mesh": -0.19, "parting_Ru1–C2_Å": 2.11, "bonded": "Ru to 3 Ru; C to 1 Ru; C to 3 Ru (×3); O to 1 Ru (×3)"}}, "at_the_top": {"bonds_to_the_slab_Å": {"Ru1–Ru(s)": [2.63, 2.66, 2.88], "C18–Ru(s)": [2.08, 2.16, 2.37], "O19–Ru(s)": [2.25], "C20–Ru(s)": [2.14, 2.16, 2.2], "O21–Ru(s)": [2.17], "C22–Ru(s)": [2.16, 2.3, 2.3], "O23–Ru(s)": [2.22]}, "own_bonds_Å": {"Ru1–C2": 2.16, "Ru1–C5": 2.26, "C2–C5": 1.42, "C5–C6": 1.51, "C5–C10": 1.48, "C10–C11": 1.38, "C10–C14": 1.5, "Ru1–C18": 2.17, "C18–O19": 1.25, "Ru1–C20": 2.08, "C20–O21": 1.26, "Ru1–C22": 1.96, "C22–O23": 1.25}, "bader_charge_e": -1.55, "bader_charges_e": {"Ru1": 0.61, "C2": -0.15, "C5": -0.1, "C6": 0.04, "C10": -0.02, "C11": -0.11, "C14": 0.01, "C18": 0.39, "O19": -1.07, "C20": 0.35, "O21": -1.07, "C22": 0.42, "O23": -1.07}, "work_function_eV": {"the_layer_alone": 4.52, "with_it": 4.49}, "wavenumbers_cm-1": "69i 59 62 76 90 118 123 126 142 167 172 187 201 222 230 249 260 263 294 312 323 329 345 359 371 389 403 432 445 459 476 483 556 666 711 739 798 890 906 954 983 991 1011 1020 1170 1260 1326 1338 1350 1356 1362 1371 1413 1419 1429 1436 1454 1458 1506 2915 2935 2990 3001 3019 3022 3024 3041 3100 3132", "to_the_nearest_spectators_Å": ["O21–H(l) 2.53"], "structure_Å": "Ru1 0.00 0.00 2.15; C2 -0.22 0.87 4.11; H3 -0.41 1.94 4.06; H4 -0.98 0.31 4.68; C5 1.10 0.35 4.09; C6 1.44 -0.87 4.92; H7 1.86 -0.55 5.89; H8 0.54 -1.45 5.13; H9 2.18 -1.53 4.44; C10 2.19 1.17 3.53; C11 2.00 2.40 2.94; H12 1.03 2.89 2.90; H13 2.86 3.00 2.66; C14 3.60 0.65 3.64; H15 4.31 1.36 3.20; H16 3.88 0.49 4.69; H17 3.71 -0.32 3.13; C18 -1.15 1.72 1.49; O19 -2.07 2.33 2.09; C20 1.52 -1.24 1.47; O21 2.45 -1.86 2.05; C22 -1.36 -1.32 1.64; O23 -2.35 -1.88 2.15; Ru(s) 0.02 -2.08 0.16; Ru(s) -1.40 0.23 -0.06; Ru(s) 1.47 0.27 -0.05; Ru(s) -2.72 2.61 -0.04; Ru(s) 0.05 2.54 0.01; Ru(s) 2.79 -2.14 -0.08; Ru(s) -2.72 -2.13 -0.03; H(l) 4.92 -2.26 2.46"}}, "notes": ["The clean face's top is no saddle."], "doubts": ["Some of these results are doubtful; see the notes after them."], "notes_on_the_results": {"doubts": ["Ru(dmbd)(CO)3* has a ligand that touches its Ru only by another atom than the usual C, which is 2.78 Å away.", "Ru(dmbd)(CO)3* on the clean face has a ligand that touches its Ru only by another atom than the usual C, which is 2.70 Å away.", "In rev-vdW-DF2 1 of 4 starts of Ru(dmbd)(CO)3* on the clean face didn't stay as they were. The lowest of those became Ru(dmbd)(CO)2* + CO*, 0.15 eV above the given state, which may be short-lived."]}, "run_times": ["a search for a fragment's layers with the learned potential PET-MAD (212 atoms): 4,407 s on 16 vCPUs (AMD EPYC).", "anneals by molecular dynamics, and relaxations with a learned potential, and not DFT (116 atoms): 146 s on one shared H100.", "relaxations with a learned potential, and not DFT (116 atoms): 2 s on one shared H100.", "rev-vdW-DF2 relaxation of a slab in our DFT code, 5 runs (116 atoms): 194 to 334 s each on 16 vCPUs (AMD EPYC).", "rev-vdW-DF2 single point on a slab in our DFT code, with a search for lower electronic states, 3 runs (116 to 139 atoms): 61 to 1,279 s each on 16 vCPUs (AMD EPYC).", "a search for a fragment's poses with the learned potential PET-MAD (123 atoms): 978 s on 16 vCPUs (AMD EPYC).", "a search for a step's saddles with the learned potential PET-MAD, 4 runs (123 to 139 atoms): 2,233 to 5,069 s each on 16 vCPUs (AMD EPYC).", "a search for a fragment's poses among spectators with the learned potential PET-MAD (139 atoms): 2,014 s on 16 vCPUs (Intel Xeon).", "rev-vdW-DF2 search for a saddle and its ends in our DFT code, with the learned potential PET-MAD choosing the steps, 2 runs (139 atoms): 2,356 to 13,922 s each on 16 vCPUs (AMD EPYC, Intel Xeon).", "r²SCAN+rVV10 single point on a slab in our DFT code, with a search for lower electronic states, 2 runs (116 to 139 atoms): 328 to 527 s each on 16 vCPUs (AMD EPYC, Intel Xeon).", "optB88-vdW single point on a slab in our DFT code, with a search for lower electronic states, 2 runs (116 to 139 atoms): 106 to 238 s each on 16 vCPUs (AMD EPYC, Intel Xeon).", "RPBE single point on a slab in our DFT code, with a search for lower electronic states, 2 runs (116 to 139 atoms): 72 to 180 s each on 16 vCPUs (AMD EPYC, Intel Xeon).", "rev-vdW-DF2 relaxation of a held top in our DFT code, with the learned potential PET-MAD choosing the steps (139 atoms): 953 s on 16 vCPUs (Intel Xeon).", "rev-vdW-DF2 force constants of an adsorbate by finite differences in our DFT code, 4 runs (139 atoms): 1,431 to 4,910 s each on 16 vCPUs (AMD EPYC, Intel Xeon)."]}